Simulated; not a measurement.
{"formula": "La3CoZn", "space_group": "C2/m", "property": "electric field gradients and quadrupole couplings", "method": {"name": "r²SCAN", "program": "dft", "known_error": "In our tests on 74 crystals, 83 quadrupole couplings of various elements lay typically 10% from the measured ones, and within 25% four times in five, though small ones can be far off."}, "notes": ["The gradients are for atoms at rest. Vzz is the tensor's principal value of largest size. A coupling is the size of eQVzz/h, for the isotope's tabulated quadrupole moment Q (Stone, IAEA, INDC(NDS)-0833, 2021). A site's number counts its element's sites in the structure's order.", "At La1, La2, La3 and Zn, a coarser mesh of k-points may change the gradient by up to a quarter, or by 0.04 × 10²¹ V/m² where it is small.", "The remaining notes are on the crystal's structure and ground state.", "r²SCAN puts the magnetic metals Cr, Fe and Co too low in energy beside many of their compounds, so one that has been made can seem unstable, most of all where that element is among its competing phases."], "values": {"sites": {"La1": {"Vzz_1e21_V_per_m2": 13.2, "asymmetry": 0.2, "isotope": "139La", "quadrupole_coupling_size_MHz": 65.9, "highest_NQR_line_MHz": 14.1}, "La2": {"Vzz_1e21_V_per_m2": 6.05, "asymmetry": 0.44, "isotope": "139La", "quadrupole_coupling_size_MHz": 30.1, "highest_NQR_line_MHz": 6.32}, "La3": {"Vzz_1e21_V_per_m2": -6.83, "asymmetry": 0.41, "isotope": "139La", "quadrupole_coupling_size_MHz": 34.0, "highest_NQR_line_MHz": 7.17}, "Co": {"Vzz_1e21_V_per_m2": -9.33, "asymmetry": 0.4, "Vzz_axis": "at 85° to its shortest bond (to La)", "isotope": "59Co", "quadrupole_coupling_size_MHz": 94.8, "highest_NQR_line_MHz": 20.0}, "Zn": {"Vzz_1e21_V_per_m2": 2.25, "asymmetry": 0.28, "isotope": "67Zn", "quadrupole_coupling_size_MHz": 6.64, "highest_NQR_line_MHz": 1.96}}}, "structure": {"cell": {"a": 11.533, "b": 5.323, "c": 9.43, "beta": 112.7}, "sites": [["La", "4i", 0.115, 0, 0.2665], ["La", "4i", 0.1563, 0, 0.649], ["La", "4i", 0.3749, 0, 0.0765], ["Co", "4i", 0.0921, 0, 0.9397], ["Zn", "4i", 0.4161, 0, 0.5532]], "relaxed_in": "r²SCAN", "starting_structure": "a calculated one from the Alexandria database"}, "ground_state": {"method": "r²SCAN", "program": "dft", "energy_above_hull_meV_per_atom": 57, "magnetic_order": "none"}, "notes_on_the_results": {"notes": ["By Löwdin's projections, Co's d orbitals hold 7.98 electrons, and dxy + dx²−y² − (dxz + dyz)/2 − dz² is +0.01, with z along the axis of Vzz. These counts move charge from anions to cations, so they compare only between sites with like neighbours, and to about 0.03 electron. A positive imbalance makes Vzz more positive, but uneven p orbitals, which aren't counted, often outweigh it."]}, "run_times": {"this_property": ["r²SCAN single point with electric field gradients, 2 runs (10 atoms): 33 s (720 k-points) and 53 s (1,536 k-points) on 16 vCPUs (AMD EPYC).", "r²SCAN single point (10 atoms, 405 k-points): 24 s on 16 vCPUs (AMD EPYC).", "Together these used 29 vCPU-minutes."]}}